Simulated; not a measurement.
{"material": "amorphous Hf₈₁Mg₁₉ oxide", "family": "amorphous high-κ oxides", "design": {"base": "Hf", "second": "Mg", "second_percent": 19, "third": null, "third_percent": 0, "fourth": null, "fourth_percent": 0, "nitrogen": 0}, "nominal_atomic_percent": {"Hf": 28.83, "Mg": 6.76, "O": 64.41}, "method": "One cell of this glass, which learned potentials quenched from the melt and DFT then relaxed. One cell's values scatter about the glass's. Springs kept the hot anions from pairing. So fast a quench leaves more disorder than a real glass has, and the composition may really crystallise or unmix. VASP then calculated the cells in r²SCAN+rVV10 at one k-point, without spin. A cell counts as relaxed if no force is over 0.15 eV/Å. A learned potential proposes how the ions follow a strain or a field, and directions in which it slides are pinned. That can leave one cell's modulus a fifth too high. The moduli are Voigt's averages, an upper bound. Neighbours are counted within 1.32 times the cation's usual distance to its three nearest anions, and their means are over the cations. The mean bond length averages each kind of bond's median. The formation energy is from the elements' crystals and molecules, whose runs had their own cutoff and k-meshes, with no correction. The electrons' responses are plain r²SCAN's. The spectrum is of independent electrons on a finer mesh, with the empty bands raised by HSE06's shift. Tauc's line is fitted where α is 30,000 to 200,000 per cm, and no gap is given where it ends well below the cells' lowest transitions. The index is at 633 nm, from ε∞ in a finite field, with that spectrum's dispersion.", "check_against_measurements": {"summary": "Against measurements on dense films and bulk glasses of oxides and oxynitrides, this method's mean error, and its root-mean-square error in a change, were: density 1% low and 5% (45 cases); Young's modulus 18% low and 21% (29 cases); index 1% high and 3% (34 cases); dielectric constant κ 3% low and 37% (76 cases); Tauc gap 13% low and 23% (31 cases, and 1 with no value). Over amorphous materials of all sorts, they were 1% high and 2% for 50 bond lengths, and 1% high and 13% for 53 coordination numbers. No formation energy or thermal conductivity was compared.", "properties": {"density": {"bar": "met", "least_change_taken_as_resolved": "12%"}, "Young's modulus": {"bar": "missed, with an error in a change of 21% (23% among films), against a bar of 11% and 64% for predicting no change", "least_change_taken_as_resolved": "26%"}, "refractive index": {"bar": "missed, with an error in a change of 4.1% among films, against a bar of 3.5% and 19% for predicting no change", "least_change_taken_as_resolved": "7%"}, "dielectric constant κ": {"bar": "missed, with an error in a change of 37% (45% among films), against a bar of 15% and 90% for predicting no change", "least_change_taken_as_resolved": "57%"}, "Tauc gap": {"bar": "missed, with an error in a change of 23%, against a bar of 9% and 39% for predicting no change", "least_change_taken_as_resolved": "26%"}, "mean bond length": {"bar": "missed, with an error in a change of 2.7% among films, against a bar of 2% and 22% for predicting no change", "least_change_taken_as_resolved": "4%"}, "mean coordination number": {"bar": "missed, with an error in a change of 13% (15% among films), against a bar of 10% and 69% for predicting no change", "least_change_taken_as_resolved": "17%"}}}, "atoms_in_the_cell": {"Hf": 29, "Mg": 7, "O": 65}, "density_g_per_cm3": 8.541, "youngs_modulus_gpa": 143.904, "mean_coordination": 6.111, "mean_bond_length_angstrom": 2.106, "formation_energy_ev_per_atom": -3.609, "static_dielectric_constant": 17.591, "refractive_index": 2.024, "tauc_gap_ev": 5.437, "bulk_modulus_gpa": 119.931, "shear_modulus_gpa": 55.347, "electronic_dielectric_constant": 3.983, "hse06_gap_between_levels_at_gamma_ev": 5.516, "failures": [], "structure_from_the_learned_potential": {"cubic_cell_side_angstrom": 10.781, "positions_angstrom": {"Hf": [[4.827, 9.76, 8.536], [1.698, 0.042, 2.461], [0.052, 8.662, 8.622], [4.658, 6.444, 7.061], [3.7, 4.921, 1.571], [8.483, 9.522, 0.048], [9.438, 4.424, 9.817], [4.864, 2.83, 6.707], [10.326, 5.525, 7.013], [1.936, 5.61, 9.706], [4.764, 10.576, 4.913], [3.384, 1.827, 10.103], [2.269, 5.107, 4.556], [1.794, 0.865, 7.269], [4.902, 10.693, 1.406], [4.333, 7.598, 3.742], [7.363, 7.053, 4.964], [3.648, 2.465, 3.453], [10.517, 1.563, 4.105], [9.606, 4.955, 3.843], [7.694, 9.889, 6.836], [7.2, 2.0, 3.873], [7.073, 1.48, 9.333], [7.729, 9.836, 3.146], [2.578, 8.562, 0.515], [7.726, 7.441, 8.727], [5.386, 7.127, 0.146], [6.787, 4.807, 1.791], [8.802, 2.132, 6.733]], "Mg": [[0.786, 3.517, 1.266], [10.464, 8.5, 3.262], [5.773, 4.431, 9.121], [2.265, 8.26, 6.453], [0.092, 1.144, 10.256], [9.029, 2.079, 1.379], [9.791, 6.732, 1.003]], "O": [[8.645, 8.544, 4.45], [4.993, 3.976, 2.812], [3.423, 1.095, 6.101], [2.611, 3.906, 0.023], [10.105, 2.848, 10.726], [10.381, 6.507, 2.958], [5.348, 0.709, 10.215], [1.685, 1.741, 3.822], [5.384, 4.939, 0.228], [8.727, 2.966, 4.847], [0.598, 7.19, 7.136], [6.072, 0.403, 3.194], [6.726, 2.178, 7.255], [3.003, 6.585, 5.641], [8.371, 5.302, 0.636], [1.529, 1.784, 9.056], [7.696, 5.591, 3.42], [4.495, 2.807, 8.746], [10.382, 10.124, 9.92], [1.278, 8.844, 1.966], [8.308, 0.81, 10.748], [0.492, 4.816, 8.632], [4.041, 1.973, 1.337], [0.2, 10.388, 3.794], [9.094, 8.647, 7.56], [5.505, 6.535, 2.118], [3.377, 0.283, 8.593], [3.278, 6.579, 0.382], [3.936, 8.307, 7.562], [5.367, 2.062, 4.804], [3.409, 3.684, 5.26], [8.553, 0.601, 8.002], [0.416, 4.761, 5.247], [10.775, 1.507, 6.145], [1.517, 7.747, 9.756], [9.427, 3.566, 7.776], [7.208, 7.792, 10.709], [8.755, 5.843, 8.354], [8.862, 5.862, 5.617], [6.838, 7.782, 6.813], [3.313, 5.599, 8.29], [2.838, 10.619, 0.555], [4.154, 8.803, 2.003], [7.422, 3.359, 9.721], [6.091, 8.865, 4.177], [5.677, 10.367, 6.714], [1.233, 9.79, 7.302], [5.575, 4.616, 7.056], [3.65, 0.371, 3.193], [6.781, 9.844, 1.309], [6.96, 9.625, 8.883], [9.124, 8.913, 1.833], [3.447, 9.078, 4.876], [7.398, 2.939, 2.146], [4.475, 8.819, 10.288], [0.248, 5.353, 0.29], [10.238, 3.303, 2.815], [5.841, 6.525, 8.938], [9.478, 7.796, 9.993], [8.757, 0.874, 2.958], [2.309, 3.915, 2.72], [2.971, 6.284, 3.019], [0.625, 1.277, 1.404], [7.915, 0.425, 5.282], [5.431, 6.454, 5.017]]}}, "structure_relaxed_by_dft": {"cubic_cell_side_angstrom": 10.748, "positions_angstrom": {"Hf": [[4.829, 9.746, 8.505], [1.692, 0.028, 2.454], [0.045, 8.624, 8.572], [4.652, 6.441, 7.022], [3.694, 4.907, 1.573], [8.473, 9.488, 0.054], [9.415, 4.432, 9.798], [4.849, 2.84, 6.692], [10.281, 5.497, 6.994], [1.941, 5.595, 9.666], [4.744, 10.545, 4.899], [3.362, 1.834, 10.076], [2.246, 5.083, 4.54], [1.781, 0.878, 7.244], [4.897, 10.65, 1.39], [4.307, 7.569, 3.718], [7.328, 7.02, 4.945], [3.641, 2.445, 3.448], [10.484, 1.552, 4.073], [9.561, 4.93, 3.85], [7.694, 9.842, 6.779], [7.162, 2.006, 3.843], [7.069, 1.48, 9.304], [7.715, 9.806, 3.151], [2.549, 8.54, 0.481], [7.681, 7.418, 8.712], [5.356, 7.131, 0.165], [6.772, 4.788, 1.771], [8.777, 2.13, 6.697]], "Mg": [[0.783, 3.542, 1.263], [10.448, 8.466, 3.291], [5.745, 4.429, 9.091], [2.255, 8.245, 6.42], [0.064, 1.139, 10.225], [9.031, 2.064, 1.377], [9.773, 6.736, 1.025]], "O": [[8.619, 8.54, 4.501], [4.993, 3.947, 2.807], [3.407, 1.073, 6.058], [2.599, 3.888, 0.029], [10.091, 2.858, 10.696], [10.368, 6.483, 2.987], [5.344, 0.719, 10.177], [1.686, 1.719, 3.798], [5.369, 4.933, 0.229], [8.679, 2.974, 4.822], [0.599, 7.159, 7.098], [6.053, 0.393, 3.182], [6.703, 2.16, 7.251], [2.986, 6.566, 5.62], [8.362, 5.311, 0.648], [1.512, 1.773, 9.043], [7.665, 5.592, 3.4], [4.461, 2.825, 8.715], [10.378, 10.075, 9.891], [1.281, 8.794, 1.967], [8.332, 0.812, 10.693], [0.494, 4.793, 8.605], [4.029, 1.972, 1.334], [0.202, 10.339, 3.805], [9.061, 8.584, 7.517], [5.466, 6.494, 2.125], [3.384, 0.307, 8.548], [3.262, 6.567, 0.38], [3.919, 8.294, 7.543], [5.348, 2.047, 4.796], [3.402, 3.678, 5.259], [8.541, 0.582, 7.946], [0.401, 4.721, 5.244], [10.747, 1.519, 6.119], [1.513, 7.71, 9.698], [9.389, 3.548, 7.768], [7.185, 7.768, 10.704], [8.732, 5.83, 8.339], [8.806, 5.824, 5.612], [6.783, 7.732, 6.797], [3.314, 5.567, 8.248], [2.808, 10.597, 0.546], [4.151, 8.759, 1.973], [7.397, 3.36, 9.708], [6.073, 8.816, 4.143], [5.682, 10.312, 6.683], [1.228, 9.771, 7.283], [5.589, 4.614, 7.032], [3.644, 0.354, 3.167], [6.781, 9.845, 1.291], [6.962, 9.582, 8.861], [9.099, 8.861, 1.855], [3.419, 9.054, 4.85], [7.392, 2.926, 2.112], [4.457, 8.829, 10.263], [0.264, 5.37, 0.296], [10.212, 3.302, 2.804], [5.799, 6.52, 8.931], [9.442, 7.774, 9.959], [8.729, 0.872, 2.944], [2.306, 3.895, 2.724], [2.946, 6.26, 3.007], [0.55, 1.243, 1.435], [7.88, 0.434, 5.239], [5.398, 6.418, 4.991]]}}, "run_times": ["melt and quench on the learned potential PET-MAD-S 1.6 (with VASP's single points, to correct its pressure), 6 runs (99 to 101 atoms): 6,379 to 6,593 s each on 4 vCPUs (AMD EPYC).", "r²SCAN+rVV10 relaxation in VASP, 6 runs (99 to 101 atoms): 293 to 473 s each on 16 vCPUs (AMD EPYC, Intel Xeon).", "r²SCAN response to a field in VASP, 4 runs (99 to 101 atoms): 858 to 1,734 s each on 16 vCPUs (AMD EPYC, Intel Xeon).", "r²SCAN+rVV10 force constants in VASP, 4 runs (99 to 101 atoms): 627 to 842 s each on 16 vCPUs (AMD EPYC).", "r²SCAN+rVV10 elastic constants in VASP, 6 runs (99 to 101 atoms): 774 to 1,447 s each on 16 vCPUs (AMD EPYC, Intel Xeon).", "HSE06 levels in VASP, 4 runs (99 to 101 atoms): 290 to 336 s each on 16 vCPUs (AMD EPYC).", "r²SCAN optical spectrum in VASP, 4 runs (99 to 101 atoms): 483 to 778 s each on 16 vCPUs (AMD EPYC, Intel Xeon)."]}